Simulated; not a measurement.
{"material": "amorphous ZrO₂ on 3C-SiC", "family": "amorphous insulators on silicon, germanium and other cubic channels", "design": {"channel": "3C-SiC", "host": "Zr", "guest": "Zr", "share": 0.1, "nitrogen": 0}, "what": "one periodic stack of amorphous ZrO₂ and 3C-SiC(001), with two interfaces", "formula": "Zr26C60O72Si70", "method": "A stack is periodic, with two abrupt interfaces on 3C-SiC(001), and has no native oxide, interlayer, hydrogen or fixed charge. Both of the channel's faces end in Si. The insulator has just enough extra anions to take the electrons of the faces' cut bonds. The insulator was melted and quenched between the faces by the learned potential PET-MAD, with every mass set to 25 u, under restraints that keep the channel whole, its back bonds free of anions, the anions apart and the film unpolarised. Then r²SCAN relaxed it for up to about eight steps at one k-point, with the channel's inner planes held, and lined up the two sides by the potentials at their atoms. The insulator's edges are medians over 6 cells of the glass alone, which PET-MAD quenched and r²SCAN relaxed. They are from PBE0 with 1/ε∞ of exact exchange, in one snapshot of PET-MAD's zero-point and 300 K vibrations. The channel's edges are HSE06's at r²SCAN's lattice, with the valence edge raised as spin–orbit coupling raises r²SCAN's. The code is our DFT code, but for the channel's lattice and spin–orbit shift and the glass's ε∞, which are VASP's.", "check_against_measurements": {"summary": "This method failed its check, against internal photoemission from one group on 12 channels and photoemission from seven groups on silicon. Between channels, a change in the insulator's conduction edge over the channel's valence edge was 0.68 eV off (root mean square), where 0.5 was allowed and predicting no change gives 0.70. A change of insulator was 0.69 eV off for electrons, against 0.64, and 0.87 for holes, against 0.92. Without silica, both were about twice as far off as predicting no change. Against internal photoemission, the conduction edges of insulators other than silica lay 0.5 eV too low on silicon, on average, and 0.5 eV too high on germanium. Barriers for holes were 0.7 eV too high on average, and Al₂O₃'s and HfO₂'s on silicon 0.9 to 2.3 eV too high. Nine of the alloy channels weren't compared, SiGe among them. The channel's gap, which the barrier for electrons subtracts, is unchecked, as are the density, the permittivity and the bonds.", "properties": {}}, "caveats": ["The potential feels no long-range field, and it sets where the ions near the interface end up, and so the interface's dipole. Melting eight pairs again in r²SCAN moved their mean barriers by up to 0.7 eV, and the standard errors leave that out.", "A stack has a gap if r²SCAN gives it over 0.3 eV at its one k-point. The others are averaged in, and the mean is unsound if they are the majority.", "By our own rule, a cell is partly crystallised if its cations' strongest Bragg peak is over half a perfect crystal's. Glassy ones have 0.15 to 0.4 of it, and some lie between.", "The hybrid's gaps of these glasses can miss those of real films by about 2 eV either way. Silica's is 9.9 eV against a measured 8.9 (Afanas'ev and Stesmans, 2000)."], "this_stack": {"electron_barrier_ev": 2.465, "hole_barrier_ev": 0.762, "r2scan_gap_at_one_k_point_ev": 2.667}, "mean_of_all_stacks": {"electron_barrier_ev": 1.965, "hole_barrier_ev": 1.262, "percent_with_a_gap": 100.0}, "partly_crystallised": false, "strongest_bragg_peak_of_the_cations": 0.38, "mean_atom_of_the_channel_faces": {"bonds_to_insulator_anions": 2.0, "bonds_to_insulator_cations": 0.0, "bonds_along_the_face": 0.0, "share_with_under_four_bonds": 0.0}, "largest_force_left_ev_angstrom": 0.044, "quench_ps": 14.4, "structure_from_learned_potential": {"lattice_angstrom": [[8.708, 4.354, 0.0], [-4.354, 8.708, 0.0], [0.0, 0.0, 29.673]], "sites_fractional": [["Si", 0.0011, 0.0007, 0.4392], ["Si", 0.2974, 0.1002, 0.4389], ["Si", 0.1771, 0.3949, 0.4373], ["Si", 0.4662, 0.4862, 0.4458], ["Si", 0.4054, 0.801, 0.439], ["Si", 0.7051, 0.9004, 0.4401], ["Si", 0.5948, 0.1991, 0.4396], ["Si", 0.89, 0.2989, 0.439], ["Si", 0.8356, 0.6074, 0.4436], ["Si", 0.1178, 0.7064, 0.4361], ["C", 0.2441, 0.2486, 0.403], ["C", 0.3525, 0.9501, 0.4036], ["C", 0.4515, 0.6443, 0.4065], ["C", 0.5424, 0.3522, 0.4059], ["C", 0.649, 0.0485, 0.4043], ["C", 0.7553, 0.7475, 0.4063], ["C", 0.8498, 0.4535, 0.4043], ["C", 0.9469, 0.1497, 0.4036], ["C", 0.0543, 0.854, 0.4024], ["C", 0.1504, 0.5497, 0.4013], ["Si", 0.0964, 0.1986, 0.3662], ["Si", 0.2024, 0.9017, 0.366], ["Si", 0.302, 0.5986, 0.3664], ["Si", 0.3967, 0.2999, 0.3669], ["Si", 0.5009, 0.9999, 0.3666], ["Si", 0.6032, 0.696, 0.3687], ["Si", 0.6968, 0.4036, 0.3684], ["Si", 0.7986, 0.0994, 0.3668], ["Si", 0.9019, 0.8006, 0.3669], ["Si", 0.9985, 0.5003, 0.3659], ["C", 0.15, 0.05, 0.3302], ["C", 0.45, 0.15, 0.3302], ["C", 0.35, 0.45, 0.3302], ["C", 0.65, 0.55, 0.3302], ["C", 0.55, 0.85, 0.3302], ["C", 0.85, 0.95, 0.3302], ["C", 0.75, 0.25, 0.3302], ["C", 0.05, 0.35, 0.3302], ["C", 0.95, 0.65, 0.3302], ["C", 0.25, 0.75, 0.3302], ["Si", 0.0, 0.0, 0.2935], ["Si", 0.3, 0.1, 0.2935], ["Si", 0.2, 0.4, 0.2935], ["Si", 0.5, 0.5, 0.2935], ["Si", 0.4, 0.8, 0.2935], ["Si", 0.7, 0.9, 0.2935], ["Si", 0.6, 0.2, 0.2935], ["Si", 0.9, 0.3, 0.2935], ["Si", 0.8, 0.6, 0.2935], ["Si", 0.1, 0.7, 0.2935], ["C", 0.25, 0.25, 0.2568], ["C", 0.35, 0.95, 0.2568], ["C", 0.45, 0.65, 0.2568], ["C", 0.55, 0.35, 0.2568], ["C", 0.65, 0.05, 0.2568], ["C", 0.75, 0.75, 0.2568], ["C", 0.85, 0.45, 0.2568], ["C", 0.95, 0.15, 0.2568], ["C", 0.05, 0.85, 0.2568], ["C", 0.15, 0.55, 0.2568], ["Si", 0.1, 0.2, 0.2201], ["Si", 0.2, 0.9, 0.2201], ["Si", 0.3, 0.6, 0.2201], ["Si", 0.4, 0.3, 0.2201], ["Si", 0.5, 1.0, 0.2201], ["Si", 0.6, 0.7, 0.2201], ["Si", 0.7, 0.4, 0.2201], ["Si", 0.8, 0.1, 0.2201], ["Si", 0.9, 0.8, 0.2201], ["Si", 1.0, 0.5, 0.2201], ["C", 0.15, 0.05, 0.1834], ["C", 0.45, 0.15, 0.1834], ["C", 0.35, 0.45, 0.1834], ["C", 0.65, 0.55, 0.1834], ["C", 0.55, 0.85, 0.1834], ["C", 0.85, 0.95, 0.1834], ["C", 0.75, 0.25, 0.1834], ["C", 0.05, 0.35, 0.1834], ["C", 0.95, 0.65, 0.1834], ["C", 0.25, 0.75, 0.1834], ["Si", 0.0, 0.0, 0.1467], ["Si", 0.3, 0.1, 0.1467], ["Si", 0.2, 0.4, 0.1467], ["Si", 0.5, 0.5, 0.1467], ["Si", 0.4, 0.8, 0.1467], ["Si", 0.7, 0.9, 0.1467], ["Si", 0.6, 0.2, 0.1467], ["Si", 0.9, 0.3, 0.1467], ["Si", 0.8, 0.6, 0.1467], ["Si", 0.1, 0.7, 0.1467], ["C", 0.25, 0.25, 0.1101], ["C", 0.35, 0.95, 0.1101], ["C", 0.45, 0.65, 0.1101], ["C", 0.55, 0.35, 0.1101], ["C", 0.65, 0.05, 0.1101], ["C", 0.75, 0.75, 0.1101], ["C", 0.85, 0.45, 0.1101], ["C", 0.95, 0.15, 0.1101], ["C", 0.05, 0.85, 0.1101], ["C", 0.15, 0.55, 0.1101], ["Si", 0.101, 0.2011, 0.0739], ["Si", 0.1984, 0.8987, 0.0743], ["Si", 0.295, 0.6003, 0.073], ["Si", 0.4002, 0.2998, 0.0742], ["Si", 0.5044, 0.9996, 0.0731], ["Si", 0.6011, 0.6996, 0.0749], ["Si", 0.698, 0.3982, 0.0732], ["Si", 0.7938, 0.0995, 0.0717], ["Si", 0.8998, 0.7999, 0.0737], ["Si", 0.0043, 0.5013, 0.0723], ["C", 0.1488, 0.0496, 0.0386], ["C", 0.4524, 0.1503, 0.0364], ["C", 0.347, 0.4494, 0.0371], ["C", 0.6504, 0.5507, 0.0386], ["C", 0.5529, 0.8464, 0.0372], ["C", 0.8449, 0.9484, 0.036], ["C", 0.7409, 0.2489, 0.0323], ["C", 0.0549, 0.3499, 0.034], ["C", 0.9534, 0.6516, 0.0362], ["C", 0.2437, 0.7506, 0.0354], ["Si", 0.9939, 0.0134, 0.0028], ["Si", 0.3046, 0.0806, 0.0045], ["Si", 0.2149, 0.3744, 0.9976], ["Si", 0.4948, 0.5183, 0.0039], ["Si", 0.3995, 0.7991, 0.0033], ["Si", 0.707, 0.8689, 0.9988], ["Si", 0.5756, 0.229, 0.9934], ["Si", 0.8989, 0.3, 0.0004], ["Si", 0.8051, 0.5871, 0.0028], ["Si", 0.0863, 0.7281, 0.9963], ["Zr", 0.1775, 0.7337, 0.7013], ["O", 0.7578, 0.7228, 0.975], ["Zr", 0.1902, 0.5838, 0.8932], ["O", 0.3738, 0.4679, 0.8787], ["O", 0.7681, 0.5676, 0.49], ["O", 0.7369, 0.9894, 0.7801], ["Zr", 0.0592, 0.326, 0.8276], ["O", 0.4986, 0.1449, 0.6932], ["O", 0.3538, 0.9419, 0.9757], ["O", 0.2356, 0.9593, 0.5971], ["O", 0.2611, 0.7535, 0.8695], ["O", 0.109, 0.9362, 0.8061], ["O", 0.6648, 0.9515, 0.9551], ["O", 0.2597, 0.2153, 0.9745], ["O", 0.0387, 0.5312, 0.8508], ["Zr", 0.3981, 0.4947, 0.5514], ["O", 0.0549, 0.8077, 0.6426], ["O", 0.0147, 0.4275, 0.7656], ["O", 0.376, 0.7231, 0.549], ["O", 0.4448, 0.1512, 0.4641], ["Zr", 0.7473, 0.5368, 0.5562], ["O", 0.5387, 0.3871, 0.9739], ["O", 0.8521, 0.4456, 0.9748], ["O", 0.3671, 0.3121, 0.5851], ["O", 0.5259, 0.9021, 0.6239], ["O", 0.5091, 0.0583, 0.5537], ["O", 0.9533, 0.055, 0.7072], ["Zr", 0.8611, 0.598, 0.6812], ["O", 0.8527, 0.951, 0.4653], ["O", 0.2139, 0.9454, 0.7014], ["Zr", 0.2403, 0.4403, 0.7389], ["O", 0.385, 0.0079, 0.7811], ["O", 0.8691, 0.594, 0.6079], ["O", 0.2571, 0.3822, 0.8056], ["O", 0.5526, 0.8509, 0.4684], ["O", 0.1498, 0.0503, 0.4647], ["Zr", 0.3435, 0.277, 0.9061], ["O", 0.2696, 0.6393, 0.7518], ["O", 0.5624, 0.5409, 0.5844], ["O", 0.5486, 0.2728, 0.8399], ["O", 0.4469, 0.6582, 0.9756], ["O", 0.0361, 0.3474, 0.465], ["O", 0.8998, 0.0306, 0.6085], ["O", 0.5436, 0.7876, 0.7341], ["O", 0.5183, 0.8673, 0.8484], ["O", 0.6282, 0.2383, 0.6297], ["O", 0.7278, 0.2623, 0.7464], ["O", 0.9487, 0.1552, 0.975], ["Zr", 0.2127, 0.3735, 0.6325], ["O", 0.7599, 0.7717, 0.661], ["O", 0.5283, 0.1698, 0.9437], ["Zr", 0.53, 0.8609, 0.5574], ["O", 0.0967, 0.5268, 0.6819], ["O", 0.0376, 0.2462, 0.6375], ["Zr", 0.4568, 0.1222, 0.6166], ["O", 0.259, 0.7532, 0.4641], ["Zr", 0.8504, 0.5562, 0.8024], ["Zr", 0.9419, 0.2539, 0.7252], ["O", 0.5285, 0.4983, 0.4956], ["Zr", 0.1993, 0.7557, 0.5894], ["O", 0.4625, 0.3839, 0.7517], ["Zr", 0.3267, 0.1021, 0.7253], ["Zr", 0.5983, 0.3419, 0.6969], ["Zr", 0.6305, 0.8105, 0.7942], ["O", 0.1572, 0.2599, 0.8826], ["Zr", 0.735, 0.19, 0.8128], ["O", 0.0976, 0.6446, 0.9507], ["O", 0.3312, 0.7151, 0.6534], ["Zr", 0.2939, 0.9308, 0.836], ["O", 0.0426, 0.8797, 0.9747], ["O", 0.3081, 0.4419, 0.4687], ["O", 0.6201, 0.5412, 0.6747], ["O", 0.165, 0.236, 0.7295], ["O", 0.2394, 0.4377, 0.9482], ["O", 0.7433, 0.2487, 0.4643], ["Zr", 0.1025, 0.0315, 0.645], ["O", 0.8372, 0.7656, 0.8072], ["O", 0.9492, 0.1645, 0.7922], ["Zr", 0.8754, 0.8187, 0.5993], ["O", 0.3506, 0.4087, 0.6782], ["Zr", 0.4751, 0.4433, 0.817], ["O", 0.8354, 0.366, 0.8343], ["Zr", 0.833, 0.2343, 0.6149], ["O", 0.827, 0.3601, 0.6742], ["O", 0.7864, 0.5522, 0.7411], ["O", 0.9846, 0.6603, 0.4643], ["O", 0.7171, 0.7764, 0.5557], ["O", 0.2145, 0.5315, 0.5854], ["O", 0.7309, 0.074, 0.8691], ["Zr", 0.9416, 0.9271, 0.7676], ["O", 0.0262, 0.7788, 0.5562], ["O", 0.6268, 0.5912, 0.8146], ["Zr", 0.5427, 0.7315, 0.6711], ["O", 0.3639, 0.073, 0.8821], ["Zr", 0.572, 0.0085, 0.8985], ["O", 0.8202, 0.3439, 0.5616], ["O", 0.2739, 0.1583, 0.6504], ["O", 0.9792, 0.7569, 0.7278]]}, "structure_after_r2scan": {"lattice_angstrom": [[8.708, 4.354, 0.0], [-4.354, 8.708, 0.0], [0.0, 0.0, 29.673]], "sites_fractional": [["Si", 0.0024, 0.0009, 0.4389], ["Si", 0.2981, 0.1005, 0.4386], ["Si", 0.1787, 0.3947, 0.4364], ["Si", 0.4656, 0.486, 0.4439], ["Si", 0.4075, 0.801, 0.4395], ["Si", 0.7066, 0.9013, 0.4393], ["Si", 0.5955, 0.1998, 0.4396], ["Si", 0.8914, 0.2993, 0.4387], ["Si", 0.8343, 0.6092, 0.4437], ["Si", 0.1189, 0.7059, 0.4366], ["C", 0.2445, 0.2477, 0.4024], ["C", 0.3533, 0.9497, 0.4037], ["C", 0.452, 0.6454, 0.406], ["C", 0.543, 0.3514, 0.4052], ["C", 0.6497, 0.0496, 0.4039], ["C", 0.756, 0.748, 0.4057], ["C", 0.8494, 0.4543, 0.4046], ["C", 0.9476, 0.1498, 0.4034], ["C", 0.0553, 0.8534, 0.4025], ["C", 0.1501, 0.5504, 0.4011], ["Si", 0.0969, 0.1984, 0.3662], ["Si", 0.203, 0.9016, 0.3664], ["Si", 0.3018, 0.5991, 0.3665], ["Si", 0.397, 0.2995, 0.3669], ["Si", 0.5012, 0.0001, 0.3668], ["Si", 0.6033, 0.6964, 0.3687], ["Si", 0.6969, 0.4034, 0.3685], ["Si", 0.7991, 0.0998, 0.3669], ["Si", 0.9027, 0.8005, 0.367], ["Si", 0.9984, 0.501, 0.3662], ["C", 0.15, 0.05, 0.3302], ["C", 0.45, 0.15, 0.3302], ["C", 0.35, 0.45, 0.3302], ["C", 0.65, 0.55, 0.3302], ["C", 0.55, 0.85, 0.3302], ["C", 0.85, 0.95, 0.3302], ["C", 0.75, 0.25, 0.3302], ["C", 0.05, 0.35, 0.3302], ["C", 0.95, 0.65, 0.3302], ["C", 0.25, 0.75, 0.3302], ["Si", 0.0, 0.0, 0.2935], ["Si", 0.3, 0.1, 0.2935], ["Si", 0.2, 0.4, 0.2935], ["Si", 0.5, 0.5, 0.2935], ["Si", 0.4, 0.8, 0.2935], ["Si", 0.7, 0.9, 0.2935], ["Si", 0.6, 0.2, 0.2935], ["Si", 0.9, 0.3, 0.2935], ["Si", 0.8, 0.6, 0.2935], ["Si", 0.1, 0.7, 0.2935], ["C", 0.25, 0.25, 0.2568], ["C", 0.35, 0.95, 0.2568], ["C", 0.45, 0.65, 0.2568], ["C", 0.55, 0.35, 0.2568], ["C", 0.65, 0.05, 0.2568], ["C", 0.75, 0.75, 0.2568], ["C", 0.85, 0.45, 0.2568], ["C", 0.95, 0.15, 0.2568], ["C", 0.05, 0.85, 0.2568], ["C", 0.15, 0.55, 0.2568], ["Si", 0.1, 0.2, 0.2201], ["Si", 0.2, 0.9, 0.2201], ["Si", 0.3, 0.6, 0.2201], ["Si", 0.4, 0.3, 0.2201], ["Si", 0.5, 1.0, 0.2201], ["Si", 0.6, 0.7, 0.2201], ["Si", 0.7, 0.4, 0.2201], ["Si", 0.8, 0.1, 0.2201], ["Si", 0.9, 0.8, 0.2201], ["Si", 1.0, 0.5, 0.2201], ["C", 0.15, 0.05, 0.1834], ["C", 0.45, 0.15, 0.1834], ["C", 0.35, 0.45, 0.1834], ["C", 0.65, 0.55, 0.1834], ["C", 0.55, 0.85, 0.1834], ["C", 0.85, 0.95, 0.1834], ["C", 0.75, 0.25, 0.1834], ["C", 0.05, 0.35, 0.1834], ["C", 0.95, 0.65, 0.1834], ["C", 0.25, 0.75, 0.1834], ["Si", 0.0, 0.0, 0.1467], ["Si", 0.3, 0.1, 0.1467], ["Si", 0.2, 0.4, 0.1467], ["Si", 0.5, 0.5, 0.1467], ["Si", 0.4, 0.8, 0.1467], ["Si", 0.7, 0.9, 0.1467], ["Si", 0.6, 0.2, 0.1467], ["Si", 0.9, 0.3, 0.1467], ["Si", 0.8, 0.6, 0.1467], ["Si", 0.1, 0.7, 0.1467], ["C", 0.25, 0.25, 0.1101], ["C", 0.35, 0.95, 0.1101], ["C", 0.45, 0.65, 0.1101], ["C", 0.55, 0.35, 0.1101], ["C", 0.65, 0.05, 0.1101], ["C", 0.75, 0.75, 0.1101], ["C", 0.85, 0.45, 0.1101], ["C", 0.95, 0.15, 0.1101], ["C", 0.05, 0.85, 0.1101], ["C", 0.15, 0.55, 0.1101], ["Si", 0.1014, 0.2012, 0.0737], ["Si", 0.1984, 0.8991, 0.0743], ["Si", 0.295, 0.601, 0.0731], ["Si", 0.4002, 0.3001, 0.0741], ["Si", 0.505, 0.9994, 0.073], ["Si", 0.6015, 0.7003, 0.0743], ["Si", 0.6982, 0.3988, 0.0734], ["Si", 0.7947, 0.0991, 0.072], ["Si", 0.9007, 0.7996, 0.0731], ["Si", 0.0051, 0.5014, 0.0719], ["C", 0.1488, 0.0499, 0.0387], ["C", 0.4537, 0.1503, 0.0369], ["C", 0.3465, 0.4503, 0.0375], ["C", 0.6505, 0.5505, 0.0385], ["C", 0.5545, 0.8476, 0.0362], ["C", 0.8457, 0.9487, 0.0362], ["C", 0.743, 0.2497, 0.0334], ["C", 0.0563, 0.3501, 0.0338], ["C", 0.9557, 0.6509, 0.0353], ["C", 0.2453, 0.752, 0.036], ["Si", 0.994, 0.0132, 0.0028], ["Si", 0.3052, 0.0808, 0.0053], ["Si", 0.2166, 0.3758, 0.9972], ["Si", 0.494, 0.5181, 0.0043], ["Si", 0.3999, 0.8, 0.0031], ["Si", 0.7103, 0.87, 0.9978], ["Si", 0.5816, 0.2284, 0.9956], ["Si", 0.8999, 0.3001, 0.0007], ["Si", 0.8055, 0.5869, 0.0027], ["Si", 0.092, 0.7296, 0.9958], ["Zr", 0.2274, 0.7485, 0.7001], ["O", 0.7576, 0.7214, 0.9751], ["Zr", 0.2364, 0.5968, 0.8952], ["O", 0.4171, 0.4647, 0.8842], ["O", 0.7666, 0.5786, 0.4911], ["O", 0.7941, 0.0002, 0.7801], ["Zr", 0.1156, 0.3367, 0.8249], ["O", 0.5552, 0.1735, 0.6951], ["O", 0.3529, 0.9431, 0.9765], ["O", 0.2789, 0.9733, 0.5942], ["O", 0.3172, 0.7618, 0.8702], ["O", 0.1606, 0.9408, 0.8046], ["O", 0.6839, 0.9519, 0.9528], ["O", 0.2643, 0.2159, 0.975], ["O", 0.096, 0.5418, 0.8507], ["Zr", 0.4486, 0.5151, 0.5539], ["O", 0.1043, 0.8284, 0.642], ["O", 0.0678, 0.4454, 0.7645], ["O", 0.4206, 0.7403, 0.5499], ["O", 0.4454, 0.1506, 0.4638], ["Zr", 0.8079, 0.5652, 0.5573], ["O", 0.5345, 0.3839, 0.9751], ["O", 0.8517, 0.4448, 0.9752], ["O", 0.424, 0.3332, 0.5876], ["O", 0.5712, 0.9286, 0.6249], ["O", 0.5609, 0.0808, 0.5539], ["O", 0.0127, 0.0725, 0.7065], ["Zr", 0.8985, 0.6227, 0.6827], ["O", 0.8538, 0.9517, 0.4645], ["O", 0.2675, 0.9603, 0.7006], ["Zr", 0.31, 0.4638, 0.7404], ["O", 0.4307, 0.0276, 0.7812], ["O", 0.9212, 0.6226, 0.6114], ["O", 0.3174, 0.4026, 0.8067], ["O", 0.557, 0.8532, 0.4676], ["O", 0.1504, 0.0507, 0.4642], ["Zr", 0.3683, 0.2779, 0.9104], ["O", 0.3195, 0.6646, 0.7522], ["O", 0.6234, 0.5571, 0.5823], ["O", 0.6125, 0.2807, 0.8366], ["O", 0.4451, 0.6571, 0.9757], ["O", 0.0378, 0.3476, 0.4641], ["O", 0.9566, 0.0567, 0.6077], ["O", 0.5967, 0.8031, 0.7356], ["O", 0.5709, 0.8851, 0.8467], ["O", 0.6886, 0.2621, 0.6299], ["O", 0.7902, 0.2758, 0.7452], ["O", 0.9485, 0.1554, 0.9755], ["Zr", 0.2694, 0.3935, 0.6367], ["O", 0.8048, 0.802, 0.6618], ["O", 0.5524, 0.1697, 0.9449], ["Zr", 0.5719, 0.8833, 0.5588], ["O", 0.1696, 0.5378, 0.6828], ["O", 0.0914, 0.2666, 0.643], ["Zr", 0.5166, 0.1523, 0.6167], ["O", 0.2609, 0.7526, 0.4644], ["Zr", 0.9077, 0.5672, 0.8028], ["Zr", 0.0023, 0.2749, 0.7226], ["O", 0.5326, 0.4988, 0.4927], ["Zr", 0.2392, 0.7712, 0.5878], ["O", 0.5287, 0.4243, 0.755], ["Zr", 0.3815, 0.1179, 0.7246], ["Zr", 0.6556, 0.3689, 0.6998], ["Zr", 0.6885, 0.8174, 0.7954], ["O", 0.1954, 0.2516, 0.8792], ["Zr", 0.7974, 0.1994, 0.8117], ["O", 0.1248, 0.656, 0.9494], ["O", 0.3834, 0.7334, 0.653], ["Zr", 0.3434, 0.9398, 0.835], ["O", 0.0411, 0.8795, 0.9749], ["O", 0.311, 0.4409, 0.466], ["O", 0.6753, 0.5693, 0.6737], ["O", 0.2283, 0.2596, 0.7305], ["O", 0.2445, 0.436, 0.9475], ["O", 0.7447, 0.2495, 0.4639], ["Zr", 0.1575, 0.0492, 0.6446], ["O", 0.8953, 0.776, 0.8062], ["O", 0.0097, 0.1765, 0.7899], ["Zr", 0.9209, 0.8466, 0.6014], ["O", 0.4196, 0.4233, 0.6798], ["Zr", 0.5319, 0.4553, 0.8228], ["O", 0.8962, 0.3757, 0.8338], ["Zr", 0.8911, 0.2613, 0.6151], ["O", 0.8816, 0.3882, 0.6741], ["O", 0.8282, 0.5642, 0.7428], ["O", 0.9852, 0.6598, 0.4646], ["O", 0.7615, 0.8028, 0.5583], ["O", 0.2632, 0.5472, 0.5879], ["O", 0.7895, 0.0885, 0.8694], ["Zr", 0.9961, 0.9421, 0.7658], ["O", 0.0637, 0.7923, 0.5558], ["O", 0.6832, 0.605, 0.8196], ["Zr", 0.5901, 0.7576, 0.6718], ["O", 0.4096, 0.0852, 0.8796], ["Zr", 0.6206, 0.03, 0.8949], ["O", 0.8849, 0.374, 0.5623], ["O", 0.3302, 0.1733, 0.6501], ["O", 0.0258, 0.7676, 0.725]]}, "definitions": "The barrier for holes is the channel's valence edge less the insulator's, and that for electrons is the insulator's conduction edge less the channel's. By our own rule, the glass's valence edge passes over one filled level for every 20 anions, which in oxides usually puts it 0.2 to 0.7 eV under the highest, and with nitrogen can put it further. Its conduction edge passes over up to as many empty levels that are spread over fewer than ten atoms.", "run_times": ["r²SCAN and HSE06 on the channel's crystal in our DFT code (8 atoms): 9 s on 16 vCPUs (AMD EPYC).", "melt, quench and vibrations of the glass with PET-MAD, 6 runs (99 atoms): 888 to 1,535 s each on 4 vCPUs (AMD EPYC, Intel Xeon).", "r²SCAN relaxation of the glass in our DFT code, 6 runs (99 atoms): 70 to 394 s each on 16 vCPUs (AMD EPYC, Intel Xeon).", "levels of the glass in our DFT code, once with HSE06 and twice with dielectric-dependent PBE0, 6 runs (99 atoms): 195 to 486 s each on 16 vCPUs (AMD EPYC, Intel Xeon).", "melt and quench of the insulator on the channel with PET-MAD, 10 runs (228 atoms): 1,107 to 1,893 s each on 16 vCPUs (AMD EPYC).", "r²SCAN relaxation of the stack in our DFT code, 10 runs (228 atoms): 96 to 361 s each on 16 vCPUs (AMD EPYC, Intel Xeon)."]}